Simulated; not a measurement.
{"property": "formation energy and charge levels of a defect in a 2D semiconductor or insulator", "host": "monolayer WSSe (Janus 2H)", "formula": "WSSe", "defect": "an interstitial of Ni inside the layer", "symbol": "Ni_i", "series": ["Interstitials in monolayer WSSe, with what is put in changing", "Monolayers with Ni as an interstitial, with the host changing"], "method": "Plane-wave PAW DFT, on a free-standing monolayer that repeats only in its plane, with no symmetry and no vibrations. r²SCAN+rVV10 made 90 rough relaxations in a cell of 48 sites at one k-point, from different sites, remade bonds, random moves and net spins, and from the lowest neutral shapes among 120 relaxations in a learned potential. The search had no starts from the learned potential PET-MAD. In 3,051 other cases its starts gave a neutral form over 0.1 eV (4% of a typical gap) below the other first starts' in 1.0%, and such a form of another defect in 2.4%. That test covered only neutral states. r²SCAN+rVV10 relaxed the lowest few at each charge in the main cell of 108 sites at Γ, and HSE06, which has no dispersion here, relaxed the lowest few of those, and each charge's shape at the next. r²SCAN+rVV10 also tried HSE06's lowest. rev-vdW-DF2 relaxed only r²SCAN+rVV10's lowest, or failing that HSE06's. Each of these three functionals has its own lattice, which is held. Forces were brought under 0.025 eV/Å. The charges from −2 to +2 were tried. The screened hybrid is a single point on HSE06's structure. It is r²SCAN with a share of exact exchange that follows the sheet's calculated screening, from 7% at short range to 100% at long range. Spin–orbit coupling is only in the values that name it, which are single points with any moment along the normal. Each listed charge's lowest state in the main cell was tested by the DFT code's search for lower electronic states. A charged cell is corrected to a lone defect by our own form of the dielectric-slab correction (after Komsa and others, Phys. Rev. X 4, 031044), with r²SCAN+rVV10's static polarisabilities and the far atoms' potentials.", "no_result": "r²SCAN+rVV10 held a neutral interstitial, and in HSE06 it came out of the layer or displaced another atom. Only the lowest shapes were tried in HSE06, which may hold a higher one. Where it ended: One Ni lies 1.56 Å beyond the sheet's outer plane of atoms, in line with a site of W along the normal, with 3 Se at 2.43 (×2) and 2.46 Å and 1 W at 3.22 Å.", "run_times": ["r²SCAN+rVV10 single point (48 atoms): 16 s on 4 vCPUs (AMD EPYC).", "r²SCAN+rVV10 rough relaxations of the search, up to eight in turn, in the DFT code, 21 runs (49 atoms): 97 to 1,851 s each on 4 vCPUs (AMD EPYC 9755).", "relaxations with a learned potential, and not DFT (49 atoms): 10 s on one shared H100.", "r²SCAN+rVV10 single point, 7 runs (108 to 109 atoms): 33 to 170 s each on 16 vCPUs (AMD EPYC, AMD EPYC 9755).", "r²SCAN+rVV10 relaxation, 12 runs (109 atoms): 99 to 445 s each on 16 vCPUs (AMD EPYC 9755, Intel Xeon 6975P-C).", "HSE06 single point (108 atoms): 14 s on one H200.", "HSE06 relaxation, 23 runs (109 atoms): 13 to 55 s each on one H100.", "r²SCAN+rVV10 search for a lower electronic state in the DFT code, 7 runs (109 atoms): 671 to 1,733 s each on 16 vCPUs (AMD EPYC 9755).", "HSE06 search for a lower electronic state in the DFT code, 8 runs (109 atoms): 49 to 118 s each on one H100.", "screened hybrid single point (108 atoms): 34 s on one H200.", "screened hybrid single point with a search for a lower electronic state in the DFT code, 5 runs (109 atoms): 40 to 178 s each on one H100.", "rev-vdW-DF2 single point (108 atoms): 26 s on 16 vCPUs (AMD EPYC).", "rev-vdW-DF2 relaxation with a search for a lower electronic state in the DFT code, 5 runs (109 atoms): 134 to 517 s each on 16 vCPUs (AMD EPYC 9755, Intel Xeon 6975P-C).", "r²SCAN+rVV10 spin–orbit single point (108 atoms): 15 s on one H200.", "r²SCAN+rVV10 spin–orbit single point with a search for a lower electronic state in the DFT code, 5 runs (109 atoms): 23 to 145 s each on one H100."]}